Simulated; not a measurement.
{"formula": "LaCu2Sn2", "space_group": "P2_1/m", "property": "plasma frequency and Fermi velocity", "method": {"name": "r²SCAN", "program": "The DFT code and BoltzTraP2 26.3.1", "known_error": "In our tests on 28 metals, its plasma frequencies missed the measured ones by 13% in the median and were mostly too high, most of all in the magnets Fe and FeSn, at 1.7 and 2.6 times the measured."}, "notes": ["BoltzTraP2 interpolated the bands from 15519 irreducible k-points. The sums over the Fermi surface are at 300 K, without spin–orbit coupling. The plasma frequency is Drude's, unscreened. All electrons are taken to have one mean free path λ, which isn't calculated. Correlations that make electrons heavier are left out."], "values": {"plasma_frequency_eV": 4.36, "rms_fermi_velocity_1e5_m_per_s": 6.52, "resistivity_times_mean_free_path_1e-16_ohm_m2": 17.8, "lowest_plasma_frequency_eV": 3.57, "highest_plasma_frequency_eV": 4.76, "resistivity_times_mean_free_path_along_best_axis_1e-16_ohm_m2": 15.0, "resistivity_times_mean_free_path_along_worst_axis_1e-16_ohm_m2": 25.1}, "structure": {"cell": {"a": 4.518, "b": 4.496, "c": 10.569, "beta": 90.77}, "sites": [["La", "2e", 0.2423, 0.25, 0.2395], ["Cu", "2e", 0.2519, 0.25, 0.634], ["Cu", "2e", 0.7856, 0.25, 0.9998], ["Sn", "2e", 0.2761, 0.25, 0.8758], ["Sn", "2e", 0.7487, 0.25, 0.5002]], "relaxed_in": "r²SCAN", "starting_structure": "a calculated one from the Alexandria database"}, "ground_state": {"method": "r²SCAN", "program": "dft", "energy_above_hull_meV_per_atom": 0, "magnetic_order": "none"}, "notes_on_the_results": {"notes": ["The plasma frequency is 4.76 eV along b, 4.64 at 2° from the normal to the bc plane and 3.57 at 2° from c, with a root mean square of 4.36. On their own k-mesh, these sums have 0.37 states per eV and atom at the Fermi level.", "The resistivity times λ is 15.0 × 10⁻¹⁶ Ω m² along b, 16.0 normal to the bc plane and 25.1 along c, with a harmonic mean of 17.8."]}, "run_times": {"this_property": ["r²SCAN single point with band energies, 28 runs (10 atoms, 210 k-points): from 19 s (bands at 320 k-points) to 1.9 min (bands at 1,193 k-points) on 16 vCPUs, summing to 25 min.", "BoltzTraP2, band interpolation and Boltzmann transport, 4 runs (10 atoms, 6 bands): from 3 s (105 irreducible k-points) to 20 s (1,991 irreducible k-points) on 4 vCPUs (AMD EPYC), summing to 31 s.", "BoltzTraP2, band interpolation and Boltzmann transport, 2 runs (10 atoms, 6 bands): 77 s (5,612 irreducible k-points) and 14 min (15,519 irreducible k-points) on 32 vCPUs.", "Together these used 15 vCPU-hours."]}}